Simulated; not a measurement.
{"formula": "AsP3", "space_group": "Pm", "property": "relaxed structure and formation energy", "method": {"name": "r²SCAN+rVV10", "program": "dft", "known_error": "On layered crystals in our tests, it missed measured formation enthalpies by 0.08 eV per atom and volumes by 1.9% on average. Its competing phases and elements may have used any of our builds. Put on one zero, their energies agreed within 0.13 meV per atom in nine of ten, but about one magnetic run in fifty ended in another state."}, "notes": ["A learned potential took the relaxation's first steps, and DFT finished it. No distortion of lower symmetry was looked for, except any that an order of spins or orbitals brings, so the crystal may be unstable against one.", "The hull is built from a list of measured and predicted phases of these elements, in the same method. Most of those were relaxed by a learned potential and then loosely by DFT, which in a few left the potential's cell as it was.", "A label such as P1 counts that element's sites, in the structure's order.", "The formation energy is relative to grey As and black P (measured enthalpies usually start from red P or else from white P, which lies higher)."], "caution": "Some of these results are doubtful; see the notes after them.", "values": {"formation_energy_eV_per_atom": 0.04, "energy_above_hull_meV_per_atom": 40, "cohesive_energy_eV_per_atom": 3.38, "band_gap_eV": 0.06, "gap_is_direct": false, "least_direct_gap_eV": 0.2, "density_g_per_cm3": 3.29, "volume_Å3_per_atom": 21.17, "magnetic_order": "none", "dimensions_of_bonding": 2, "is_polar": true, "nearest_neighbours_Å": {"P–P": 2.23, "As–P": 2.33}, "neighbours": {"As": "3 P (2 at 2.33 and 1 at 2.40 Å)", "P1": "2 P at 2.24 Å and 1 As at 2.40 Å", "P2": "3 P (1 at 2.23 and 2 at 2.24 Å)", "P3": "1 P at 2.23 Å and 2 As at 2.33 Å"}, "lowest_mixture_of_other_formulas": [{"formula": "P", "share_of_atoms": 0.75}, {"formula": "As", "share_of_atoms": 0.25}], "energy_above_that_mixture_meV_per_atom": 40}, "structure": {"cell": {"a": 4.544, "b": 3.38, "c": 5.698, "beta": 104.7}, "sites": [["As", "1a", 0, 0, 0], ["P", "1a", 0.0514, 0, 0.5908], ["P", "1b", 0.3761, 0.5, 0.5952], ["P", "1b", 0.6432, 0.5, 0.9822]], "relaxed_in": "r²SCAN+rVV10", "before_relaxation": {"source": "a calculated one from the Alexandria database", "space_group": "Pm", "cell": {"a": 4.601, "b": 3.401, "c": 5.866, "beta": 102.38}, "sites": [["As", "1a", 0, 0, 0], ["P", "1a", 0.0742, 0, 0.6024], ["P", "1b", 0.3966, 0.5, 0.6057], ["P", "1b", 0.6419, 0.5, 0.9794]]}}, "notes_on_the_results": {"notes": ["With a gap as narrow as this crystal's, r²SCAN+rVV10 can put the wrong valley lowest, as it does in Ge.", "Through its 3 P, As shares corners with 2 As (As–P–As 93°).", "The strongest bonds, judged by their lengths, form layers, and the shortest contact between those is As–P at 3.32 Å.", "Another structure of this formula, one from Alexandria in space group Cm, lies 21 meV per atom above the crystal.", "No moments survive from a start with parallel spins.", "The band gap is indirect, from a point near k = (0.11, 0.02, −0.26) to the zone-boundary point k = (0, 0, 0.5). The least direct gap lies at the zone-boundary point k = (0, 0, 0.5). Here k is in the reciprocal axes of the conventional cell.", "In r²SCAN+rVV10, a gap as narrow as this crystal's is often half the real one, or less."]}, "run_times": {"relaxation_and_ground_state": ["The learned potential PET-MAD, first guess at the structure, which DFT may not use (4 atoms): 14 s on 4 vCPUs (AMD EPYC).", "r²SCAN+rVV10 single point (4 atoms, 96 k-points, spin-polarised): 7 s on 4 vCPUs (Intel Xeon).", "r²SCAN+rVV10 relaxation, 2 runs (4 atoms): 16 s (96 k-points, 10 steps) and 16 s (210 k-points, 9 steps) on 4 vCPUs (Intel Xeon).", "r²SCAN+rVV10 relaxation (4 atoms, 420 k-points, 6 steps): 9 s on 16 vCPUs (AMD EPYC).", "r²SCAN+rVV10 single point with band energies (4 atoms, 280 k-points, bands at 390 k-points): 8 s on 16 vCPUs (Intel Xeon).", "r²SCAN+rVV10 single point with band energies, 2 runs (4 atoms, 280 k-points): 13 s (bands at 60 k-points) and 17 s (bands at 40 k-points) on 4 vCPUs (Intel Xeon).", "Together these used 10 vCPU-minutes."]}}